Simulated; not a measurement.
{"formula": "NbFeSb", "space_group": "F-43m", "property": "the elastic constants, and the bulk, shear and Young's moduli", "method": {"name": "small strains, starting from the crystal as relaxed in OFR2", "program": "VASP 6.6.1", "run_in": "OFR2", "as_run": ["VASP strained the relaxed crystal, in OFR2."], "in_general": "The cell is strained slightly along each independent direction, its atoms are relaxed, and the elastic constants are read from the stresses, in the ground state's own method and magnetic order. The moduli are Hill's means for a dense polycrystal at 0 K. They say how a perfect crystal gives at first, and nothing of when it yields or breaks. Our DFT code, VASP or ABINIT gives the forces and stresses, and our own scripts fit the constants to them. Outside our DFT code they also relax the atoms, and they correct VASP's stress for its cutoff."}, "notes": ["VASP strained the relaxed crystal, in OFR2."], "values": {"bulk_modulus_in_GPa": 181, "shear_modulus_in_GPa": 88, "Young's_modulus_in_GPa": 226}, "structure": {"cell": {"a": 5.908}, "sites": [["Nb", "4a", 0, 0, 0], ["Fe", "4c", 0.25, 0.25, 0.25], ["Sb", "4b", 0.5, 0.5, 0.5]], "relaxed_in": "OFR2", "starting_structure": "a calculated one from the Materials Project"}, "notes_on_the_results": {"notes": ["Elastic constants in GPa (atoms relaxed under strains of about 1%): C₁₁ = 338, C₁₂ = 102, C₄₄ = 71.6.", "A polycrystal, by Hill's mean: bulk modulus 181 GPa, shear modulus 87.5 GPa, Young's modulus 226 GPa, Poisson's ratio 0.29."]}, "run_times": {"this_calculation": ["The learned potential PET-OMat, finite-difference Hessian to precondition DFT's relaxation, 2 runs (3 atoms): 9 to 11 s each on 4 vCPUs (AMD EPYC).", "VASP, OFR2 relaxation in a fixed cell for the elastic constants, 2 runs (3 atoms, 1,024 k-points, 3 steps): 12 min each on 16 vCPUs (Intel Xeon).", "Together these used 6.3 vCPU-hours."]}}